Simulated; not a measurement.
{"formula": "Dy2O3", "space_group": "P-3m1", "property": "point defect", "of": {"defect": "interstitial O"}, "method": {"name": "HSE06 supercell at one k-point, with the atoms held where r²SCAN left them after a search in PBEsol, and corrected for its size", "program": "VASP 6.6.1, with our DFT code for the band gap and the permittivities, and pydefect 0.10.1 for the correction", "known_error": "This sort of defect wasn't checked systematically, but donors' levels deeper than 0.1 eV were 0.3 eV from measured ones on average, and anion vacancies' 0.5 eV."}, "notes": ["Charges from +2 to −2 were calculated, in a supercell of 70 atoms whose images lie 9.7 Å apart. There, at one mean-value k-point, away from Γ, VASP relaxed 17 defect structures with PBEsol, and then, with r²SCAN, the best at each charge that the defect held. A relaxation stops, often at its first step in the second functional, once it is predicted to gain under 4 meV more in the first or 8 meV in the second, and that gain is counted. One that runs out of steps may have up to 50 meV left. The size correction (after Kumagai and Oba) uses a static permittivity of 18.4 to 18.8 by axis.", "Only its likeliest places were calculated, so a lower one may have been missed. Only the nearest neighbours are listed, so longer bonds may be left out.", "The remaining notes are on the crystal's structure and ground state.", "Dy is calculated as trivalent, with its 4f electrons held in the core, so their moment and levels are left out. Its PAW file is pslibrary's, regenerated with an added f projector that was set by agreement with VASP.", "The gap in r²SCAN is usually too narrow, but the 4f levels that are left out, above all Pr's and Tb's, can really lie inside a wide gap, and make the real one narrower still."], "caution": "Some of these results are doubtful; see the notes after them.", "values": {"host_band_gap_eV": 5.75, "stable_charges": [0, -2], "transition_levels": [{"charges": "0/-2", "above_valence_band_eV": 2.63, "below_conduction_band_eV": 3.12}]}, "structure": {"cell": {"a": 3.656, "c": 5.808}, "sites": [["Dy", "2d", "1/3", "2/3", 0.2491], ["O", "1a", 0, 0, 0], ["O", "2d", "1/3", "2/3", 0.6459]], "relaxed_in": "r²SCAN", "starting_structure": "a calculated one from the Open Quantum Materials Database"}, "ground_state": {"method": "r²SCAN", "program": "our DFT code", "energy_above_hull_meV_per_atom": 44, "magnetic_order_without_4f_moments": "none"}, "notes_on_the_results": {"notes": ["VASP then ran HSE06 on five of the defect's structures and on the perfect cell, with the atoms held. Those are the states that were stable in r²SCAN or might become so, and the hybrid hasn't tested any other charge. The valence-band top is the perfect cell's highest level, moved by r²SCAN's step from its k-point to the true top, and the gap of 5.7 eV is HSE06's by our DFT code. The 4f electrons of Dy are held in the core, so any band edge, level or trapping that they would bring is left out.", "As the Fermi level rises through the gap, the defect's charge goes from 0 to −2. (0/−2) lies 2.63 eV above the valence-band top and 3.12 eV below the conduction-band bottom. It takes more than one electron at once (negative U), and there the charge −1 lies 0.60 eV higher. No positive state was found to be stable in the gap (though the crossing (+2/0) lies only 0.03 eV inside the valence band).", "Counting from the valence-band top, the study from r²SCAN's energies, in the same gap, has (0/−2) at 2.50 eV.", "At a charge of −2, it has 6 Dy at 2.38 to 2.41 Å and 6 O at 2.47 Å. At a charge of 0, it has 1 O at 1.48 Å, and one O atom has moved 0.7 Å away from it.", "At a charge of +2, HSE06 leaves a force of 1.7 eV/Å, net of any in the perfect cell, on an atom of a localised state that misses being stable by 0.05 eV, so that state might gain up to some tenths of an eV by relaxing.", "HSE06 often makes so wide a gap too narrow, by a few tenths of an eV or, in the widest, by over 2 eV, so levels may lie further from one edge or both than is given, and one just inside the true gap may be missed.", "The remaining notes are on the crystal's structure and ground state.", "The crystal lies 44 meV per atom above another structure of this formula, one from the Materials Project in space group Ia-3."]}, "run_times": {"this_property": ["Our DFT code, r²SCAN single point (5 atoms, 196 k-points): 5 s on 4 vCPUs (AMD EPYC).", "Our DFT code, HSE06 single point with band energies (5 atoms, 100 k-points, bands at 3 k-points): 19 s on 16 vCPUs (AMD EPYC).", "Our DFT code, r²SCAN single point with band energies (5 atoms, 320 k-points, bands at 4 k-points): 5 s on 4 vCPUs (AMD EPYC).", "Our DFT code, r²SCAN DFPT Γ-point phonons, permittivity and Born charges with their ground state (5 atoms, 196 k-points, 256-point k-mesh for the field's response in a reduced basis, 864-point k-mesh for the sum of the electric susceptibility): 90 s on 4 vCPUs (AMD EPYC).", "pydefect, finite-size charge corrections, 26 runs: 2 to 7 s each on 4 vCPUs, summing to 73 s.", "Its runs, timed or not, include those on the perfect crystal, and the semilocal search for the defect's structures."]}}